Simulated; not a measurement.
{"formula": "Sr2Sb2Te", "space_group": "I4/mmm", "property": "plasma frequency and Fermi velocity", "method": {"name": "r²SCAN+rVV10", "program": "The DFT code and BoltzTraP2 26.3.1", "known_error": "In our tests on 28 metals, its plasma frequencies missed the measured ones by 13% in the median and were mostly too high, most of all in the magnets Fe and FeSn, at 1.7 and 2.6 times the measured."}, "caution": "Some of these results are doubtful; see the notes after them.", "values": {"plasma_frequency_eV": null, "rms_fermi_velocity_1e5_m_per_s": null, "resistivity_times_mean_free_path_1e-16_ohm_m2": null}, "structure": {"cell": {"a": 4.311, "c": 17.824}, "sites": [["Sr", "4e", 0, 0, 0.3971], ["Sb", "4d", 0, 0.5, 0.25], ["Te", "2a", 0, 0, 0]], "relaxed_in": "r²SCAN+rVV10", "starting_structure": "a calculated one from the Alexandria database"}, "ground_state": {"method": "r²SCAN+rVV10", "program": "dft", "energy_above_hull_meV_per_atom": 95, "magnetic_order": "none"}, "notes_on_the_results": {"notes": ["The sums over the Fermi surface are at 300 K, without spin–orbit coupling. The plasma frequency is Drude's, unscreened. All electrons are taken to have one mean free path λ, which isn't calculated. Correlations that make electrons heavier are left out. The figures below failed a check, so they are only a guide, and aren't given as values.", "The plasma frequency is 5.76 eV in the ab plane and 0.48 along c, with a root mean square of 4.71. The root-mean-square velocity is 11.2 × 10⁵ m/s. On their own k-mesh, these sums have 0.22 states per eV and atom at the Fermi level.", "The resistivity times λ is 21.5 × 10⁻¹⁶ Ω m² in the ab plane and 480 along c, with a harmonic mean of 31.5.", "These figures aren't settled: between the two densest k-meshes that were used, the lowest, the middle and the highest plasma frequency differ by 0.03, 0.40 and 0.40 eV, and their root mean square by 7%.", "These figures fail our check of the slopes at some points, where the interpolated ones are about 11% too shallow."]}, "run_times": {"this_property": ["r²SCAN+rVV10 single point with band energies, 2 runs (5 atoms, 243 k-points): 11 s (bands at 157 k-points) and 13 s (bands at 60 k-points) on 4 vCPUs (AMD EPYC).", "r²SCAN+rVV10 single point with band energies, 16 runs (5 atoms, 243 k-points): from 6 s (bands at 320 k-points) to 32 s (bands at 3,285 k-points) on 16 vCPUs (AMD EPYC), summing to 4.7 min.", "BoltzTraP2, band interpolation and Boltzmann transport, 5 runs (5 atoms, 3 bands): from 4 s (60 irreducible k-points) to 39 s (2,044 irreducible k-points) on 4 vCPUs (Intel Xeon), summing to 69 s.", "BoltzTraP2, band interpolation and Boltzmann transport, 2 runs (5 atoms, 3 bands): 2.4 min (5,808 irreducible k-points) and 28 min (16,422 irreducible k-points) on 32 vCPUs (AMD EPYC).", "Together these used 17 vCPU-hours."]}}